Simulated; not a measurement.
{"formula": "SrTe", "space_group": "Fm-3m", "property": "relaxed structure and ground state", "method": {"name": "r²SCAN-L", "program": "VASP 6.6.1", "in_general": "The crystal is relaxed with density functional theory in VASP, a plane-wave PAW code, using r²SCAN-L, a meta-GGA functional that takes the density's Laplacian in place of the orbitals' kinetic energy, with spin. DFT starts from a learned potential's guess (PET-MAD or PET-OMat) where that lies near the starting structure, and from the starting structure too where the guess goes far. A few collinear magnetic orders are tried wherever a moment survives, and the relaxation keeps the starting symmetry unless such an order lowers it. All this is at 0 K, for perfectly ordered crystals, without zero-point energy, spin–orbit coupling, a Hubbard U or long-range dispersion forces. VASP gives the energies, forces and stresses, and our own optimiser moves the atoms and the cell, with the stress corrected for the finite cutoff. With moments it converges badly in VASP at these settings. In our tests on 16 small magnets a tenth of its runs failed, and only four crystals had a result after four or more hours on 16 CPUs. Four elements that it doesn't take here converged in it to energies that seem too low by over 0.1 eV per atom, and a compound could do the same.", "caveats": ["Spin–orbit coupling, which is left out, may narrow this gap. In our tests on 257 tellurides, pooled over methods from PBE and r²SCAN to hybrids and G₀W₀, it took 0.2 eV off the gap in the median, and up to 0.6.", "In our tests this functional took one or more elements, which it isn't run on, to energies that seem too low by over 0.1 eV per atom. A compound could do the same."]}, "structure": {"cell": {"a": 6.676}, "sites": [["Sr", "4a", 0, 0, 0], ["Te", "4b", 0.5, 0.5, 0.5]], "relaxed_in": "r²SCAN-L", "starting_structure": "a calculated one from the Materials Project", "before_relaxation": {"space_group": "Fm-3m", "cell": {"a": 6.712}, "sites": [["Sr", "4a", 0, 0, 0], ["Te", "4b", 0.5, 0.5, 0.5]]}}, "values": {"volume_Å3_per_atom": 37.2, "density_g_per_cm3": 4.8, "formation_energy_eV_per_atom": -1.958, "band_gap_eV": 2.07, "least_direct_gap_eV": 2.77, "magnetic_order": "none"}, "notes_on_the_results": {"notes": ["Relaxed SrTe: space group Fm-3m, 2 atoms in the primitive cell, 37.20 Å³ per atom, 4.80 g/cm³", "Neighbours: Sr has 6 Te at 3.34 Å [SrTe₆ octahedron]. Te has 6 Sr at 3.34 Å.", "Formation energy: −1.958 eV per atom, from fcc Sr (space group Fm-3m) and trigonal Te (space group P3_121).", "Magnetism: no moments survive from a start with parallel spins.", "Band gap (r²SCAN-L): 2.07 eV, indirect, from Γ to X. The least direct gap is 2.77 eV, at X. Spin–orbit coupling, which is left out, may narrow this gap. In our tests on 257 tellurides, pooled over methods from PBE and r²SCAN to hybrids and G₀W₀, it took 0.2 eV off the gap in the median, and up to 0.6."]}, "run_times": {"this_calculation": ["VASP, r²SCAN-L single point (2 atoms, 4×4×4 k-mesh, spin-polarised, light settings): 1.9 min on 4 vCPUs (AMD EPYC).", "The learned potential PET-OMat, finite-difference Hessian to precondition DFT's relaxation, 2 runs (2 atoms): 8 to 10 s each on 4 vCPUs (AMD EPYC).", "VASP, r²SCAN-L relaxation, 2 runs (2 atoms, 3 steps): 2.0 min (4×4×4 k-mesh) and 2.0 min (7×7×7 k-mesh) on 4 vCPUs (AMD EPYC).", "VASP, r²SCAN-L single point with band energies (2 atoms, 5×5×5 k-mesh, bands at 66 k-points): 2.1 min on 4 vCPUs (AMD EPYC).", "Together these used 33 vCPU-minutes."]}}